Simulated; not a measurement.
{"formula": "Bi3TeSe6", "space_group": "P2_1/m", "property": "relaxed structure and formation energy", "method": {"name": "r²SCAN+rVV10", "program": "dft", "known_error": "On layered crystals in our tests, it missed measured formation enthalpies by 0.08 eV per atom and volumes by 1.9% on average. Its competing phases and elements may have used any of our builds. Put on one zero, their energies agreed within 0.13 meV per atom in nine of ten, but about one magnetic run in fifty ended in another state."}, "notes": ["A learned potential took the relaxation's first steps, and DFT finished it. No distortion of lower symmetry was looked for, except any that an order of spins or orbitals brings, so the crystal may be unstable against one.", "The hull is built from a list of measured and predicted phases of these elements, in the same method. Most of those were relaxed by a learned potential and then loosely by DFT, which in a few left the potential's cell as it was.", "Without spin–orbit coupling, which lowers free atoms of Tl, Pb, Bi and Po, the cohesive energy is too high.", "The states at the Fermi level are averaged over about 0.1 eV.", "A label such as Bi1 counts that element's sites, in the structure's order.", "The formation energy is relative to rhombohedral Bi, trigonal Te and trigonal Se.", "Our list of phases has no other structure of this formula, so none was compared."], "structure": {"cell": {"a": 12.117, "b": 4.347, "c": 12.189, "beta": 109.12}, "sites": [["Bi", "2e", 0.0499, 0.25, 0.3412], ["Bi", "2e", 0.4275, 0.25, 0.8579], ["Bi", "2e", 0.6512, 0.25, 0.5684], ["Te", "2e", 0.8407, 0.25, 0.0382], ["Se", "2e", 0.0368, 0.25, 0.8843], ["Se", "2e", 0.238, 0.25, 0.2657], ["Se", "2e", 0.4025, 0.25, 0.0775], ["Se", "2e", 0.4287, 0.25, 0.6046], ["Se", "2e", 0.7563, 0.25, 0.2052], ["Se", "2e", 0.8717, 0.25, 0.5081]], "relaxed_in": "r²SCAN+rVV10", "before_relaxation": {"source": "a calculated one from the Alexandria database", "space_group": "P2_1/m", "cell": {"a": 12.2, "b": 4.397, "c": 12.571, "beta": 108}, "sites": [["Bi", "2e", 0.0526, 0.25, 0.345], ["Bi", "2e", 0.4298, 0.25, 0.8605], ["Bi", "2e", 0.6485, 0.25, 0.5608], ["Te", "2e", 0.8493, 0.25, 0.0478], ["Se", "2e", 0.0284, 0.25, 0.8787], ["Se", "2e", 0.2465, 0.25, 0.2783], ["Se", "2e", 0.4011, 0.25, 0.0734], ["Se", "2e", 0.4308, 0.25, 0.6073], ["Se", "2e", 0.7547, 0.25, 0.2057], ["Se", "2e", 0.8747, 0.25, 0.5084]]}}, "values": {"formation_energy_eV_per_atom": -0.263, "energy_above_hull_meV_per_atom": 69, "cohesive_energy_eV_per_atom": 2.9, "band_gap_eV": 0.0, "states_at_fermi_level_per_eV_per_atom": 0.05, "unenhanced_sommerfeld_coefficient_mJ_per_K2_per_mol_of_atoms": 0.12, "density_g_per_cm3": 6.72, "volume_Å3_per_atom": 30.33, "magnetic_order": "none", "formation_energy_with_spin_orbit_eV_per_atom": -0.187, "band_gap_with_spin_orbit_eV": 0.0, "states_at_fermi_level_with_spin_orbit_per_eV_per_atom": null, "dimensions_of_bonding": 2, "is_polar": false, "nearest_neighbours_Å": {"Te–Se": 2.56, "Bi–Se": 2.72}, "neighbours": {"Bi1": "7 Se (3 at 2.72 to 2.80 and 4 at 3.39 to 3.42 Å) [BiSe₃ trigonal pyramid]", "Bi2 and Bi3": "6 Se at 2.79 to 3.09 Å [BiSe₆ octahedron, uneven bonds, angles 85 to 98°]", "Te": "3 Se (1 at 2.56 and 2 at 2.63 Å) [distorted TeSe₃ trigonal pyramid]", "Se1": "2 Te at 2.63 Å (112° apart) and 2 Bi at 3.39 Å", "Se2 and Se3": "3 Bi at 2.72 to 2.97 Å", "Se4": "4 Bi (1 at 2.87, 2 at 2.96 and 1 at 3.09 Å)", "Se5": "1 Te at 2.56 Å and 3 Bi (2 at 3.03 and 1 at 3.40 Å)", "Se6": "4 Bi (2 at 2.80, 1 at 2.99 and 1 at 3.42 Å)"}, "shortest_distances_of_other_pairs_Å": {"Bi–Te": 3.73, "Bi–Bi": 3.98}, "lowest_mixture_of_other_formulas": [{"formula": "Bi2Se3", "space_group": "R-3m", "share_of_atoms": 0.75, "formation_energy_eV_per_atom": -0.439, "structure_is_from": "the Materials Project"}, {"formula": "TeSe2", "space_group": "C2", "share_of_atoms": 0.2, "formation_energy_eV_per_atom": -0.014, "structure_is_from": "the Materials Project"}, {"formula": "Te2Se", "space_group": "C2", "share_of_atoms": 0.05, "formation_energy_eV_per_atom": -0.019, "structure_is_from": "our own calculations"}], "energy_above_that_mixture_meV_per_atom": 69}, "notes_on_the_results": {"notes": ["The values with spin–orbit coupling rest on a further run, with no atom moved. All the others leave it out. In our tests on four compounds of Pb, formation energies lay 0.12 eV per atom below measured enthalpies on average without the coupling, and 0.03 below with it. The states vary steeply with energy near the Fermi level, so their average can be far from the density at that level itself.", "Through its 7 Se, Bi1 shares a face with 1 Te, edges with 6 Bi, and corners with 3 Bi and 2 Te. Through its 6 Se, Bi2 shares edges with 4 Bi, and corners with 5 Bi (Bi–Se–Bi 118 to 134°) and 2 Te. Through its 6 Se, Bi3 shares edges with 6 Bi, and corners with 4 Bi (Bi–Se–Bi 118 to 159°). Through its 3 Se, Te shares a face with 1 Bi, and corners with 4 Bi and 2 Te (Te–Se–Te 112°).", "The strongest bonds, judged by their lengths, form layers, and the shortest contact between those is Bi–Se at 3.39 Å. The longer bonds between the layers would make it count as three-dimensional if all were about 0.1 Å shorter, so calling it layered says little about how firmly the layers hold.", "No moments survive from a start with parallel spins.", "Its electrons could fill whole bands, but these overlap the next by at least 1.96 eV."]}, "run_times": {"relaxation_and_ground_state": ["The learned potential PET-MAD, first guess at the structure, which DFT may not use (20 atoms): 11 s on 4 vCPUs (Intel Xeon).", "r²SCAN+rVV10 single point (20 atoms, 18 k-points, spin-polarised): 39 s on 4 vCPUs (Intel Xeon 6975P-C).", "r²SCAN+rVV10 single point, 2 runs (20 atoms, 56 k-points, light settings): 9 s and 21 s (spin-polarised) on 16 vCPUs (AMD EPYC).", "r²SCAN+rVV10 relaxation (20 atoms, 60 k-points, 8 steps): 5 s on one H100 GPU.", "r²SCAN+rVV10 relaxation (20 atoms, 144 k-points, 7 steps): 1.7 min on 16 vCPUs (AMD EPYC).", "r²SCAN+rVV10 single point with band energies (20 atoms, 84 k-points, bands at 148 k-points): 45 s on 16 vCPUs (AMD EPYC).", "r²SCAN+rVV10 single point with density of states (20 atoms, 36 k-points, 288-point k-mesh for the density of states): 28 s on 16 vCPUs (AMD EPYC).", "r²SCAN+rVV10+SOC single point with density of states (20 atoms, 36 k-points, 288-point k-mesh for the density of states): 6 s on one H100 GPU.", "Together these used 58 vCPU-minutes and 11 s of an H100."]}}